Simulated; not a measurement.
{"formula": "As2TeSe2", "space_group": "C2/m", "property": "point defect", "of": {"defect": "Ge on As's site", "site": ["As", "4i", 0.2952, 0, 0.8632]}, "method": {"name": "HSE06 supercell at one k-point, with the atoms held where r²SCAN+rVV10 left them after a search in PBEsol, and corrected for its size, with r²SCAN+rVV10's changes of energy in a larger supercell of 100 atoms at four k-points", "program": "VASP 6.6.1, with our DFT code for the band gap and the permittivities, our DFT code for the step to the valence-band top, and pydefect 0.10.1 for the correction", "known_error": "Twenty donors' levels were 0.13 eV from measured ones on average, but the eight deeper than 0.1 eV were 0.3 off and the worst 1.2; those tests had no larger supercell. Any check of this hybrid's levels against measurement, here or in the notes, used r²SCAN's step from the supercell's highest filled level to the valence-band top. None was repeated with the hybrid's own step, which is used here. That step is calculated in our DFT code, and is taken to be the same in VASP. The hybrid's difference from r²SCAN was taken in the first supercell, in which the perfect crystal differs by 0.18 Å (root mean square) from the crystal's own cell. It is assumed to hold for the unmoved crystal too, which wasn't tested, so the levels' places in the gap are less sure."}, "notes": ["Only the nearest neighbours are listed, so longer bonds may be left out.", "The remaining notes are on the crystal's structure and ground state.", "Without spin–orbit coupling, a narrow gap in r²SCAN+rVV10 of a compound of Sb, Te, Hg or Tl can be too wide as well as too narrow."], "caution": "Some of these results are doubtful; see the notes after them.", "values": {"host_band_gap_eV": 1.0, "stable_charges": [1, 0, -1], "transition_levels": [{"charges": "+1/0", "above_valence_band_eV": 0.34, "below_conduction_band_eV": 0.66}, {"charges": "0/-1", "above_valence_band_eV": 0.39, "below_conduction_band_eV": 0.61}]}, "structure": {"cell": {"a": 14.327, "b": 3.842, "c": 9.507, "beta": 94.86}, "sites": [["As", "4i", 0.1178, 0, 0.4333], ["As", "4i", 0.2952, 0, 0.8632], ["Te", "4i", 0.4738, 0, 0.7213], ["Se", "4i", 0.1373, 0, 0.9653], ["Se", "4i", 0.2662, 0, 0.3298]], "relaxed_in": "r²SCAN+rVV10", "starting_structure": "a calculated one, made by putting other elements into a structure from the Materials Project or the Crystallography Open Database and relaxing it with the learned potential PET-OMat"}, "ground_state": {"method": "r²SCAN+rVV10", "program": "our DFT code", "energy_above_hull_meV_per_atom": 2, "magnetic_order": "none"}, "notes_on_the_results": {"notes": ["Charges from +1 to −1 were calculated, in a supercell of 50 atoms whose images lie 9.5 Å apart. There, at one mean-value k-point, away from Γ, VASP relaxed ten defect structures with PBEsol, and then, with r²SCAN+rVV10, the best at each charge that the defect held. A relaxation stops, often at its first step in the second functional, once it is predicted to gain under 4 meV more in the first or 8 meV in the second, and that gain is counted. One that runs out of steps may have up to 50 meV left. The size correction (after Kumagai and Oba) uses a static permittivity of 16 to 173 by axis. Of two sites it is on the one that is lowest at a charge of −1, by 0.07 eV in PBEsol. Its other charges were started only there, and on another site its levels may differ.", "VASP then ran HSE06 on three of the defect's structures and on the perfect cell, with the atoms held. Those are the states that were stable in r²SCAN or might become so, and the hybrid hasn't tested any other charge. The valence-band top is the perfect cell's highest level, moved by HSE06's own step from its k-point to the true top, and the gap of 1.0 eV is HSE06's by our DFT code. These values leave out spin–orbit coupling, which narrows the ground state's gap by 0.06 eV. The step from the perfect cell's highest filled level to the valence-band top is 0.20 eV, by two HSE06 runs in our DFT code on r²SCAN+rVV10's structures: the perfect supercell at its one k-point, and the crystal's own cell on a k-mesh. Having only one k-point shifts that level, usually downwards through the exact exchange, and counting the step from it cancels that error.", "With r²SCAN+rVV10, VASP also relaxed the states that the first supercell counted, and that come within 1 eV of being stable, in a larger supercell, of 100 atoms whose images lie 14.3 Å apart, and corrected them likewise. That changed their energies by +0.09 eV at +1, +0.06 eV at 0 and +0.05 eV at −1. Those relaxations had one k-point, and the energies are from a last single point on a shifted 2×2×2 mesh, which is four k-points. In the first supercell the perfect crystal's atoms relaxed by 0.18 Å (root mean square) from the structure that gives its band edges, and in the larger by only 0.01 Å. So the first move is taken to be an artefact of that cell's one k-point, and those changes include undoing it. The search for the defect's site and structures, and for the charges that it holds, was made in the first cell, so a lower site or state may have been missed, and the bond lengths that are given here are rough. HSE06 wasn't run in that cell, and its energies at those charges are given the same changes.", "As the Fermi level rises through the gap, the defect's charge goes from +1 to 0, then −1. (+1/0) lies 0.34 eV above the valence-band top and 0.66 eV below the conduction-band bottom. (0/−1) lies 0.39 eV above the valence-band top and 0.61 eV below the conduction-band bottom.", "At a charge of −1, it has 5 Se at 2.60 to 2.76 Å and 1 Te at 3.00 Å, where As had 5 Se at 2.54 to 2.75 Å and 1 Te at 2.99 Å. At a charge of 0, with one unpaired electron and 57% of the atoms' spin on one Ge, one Te and two Se, it has 5 Se at 2.52 to 2.69 Å and 1 Te at 2.98 Å, where As had 5 Se at 2.54 to 2.75 Å and 1 Te at 2.99 Å. At a charge of +1, it has 5 Se at 2.48 to 2.61 Å and 1 Te at 2.97 Å, where As had 5 Se at 2.54 to 2.75 Å and 1 Te at 2.99 Å.", "The charge 0 is stable by only 0.02 eV, which is within this method's error, so it may not be stable at all."]}, "run_times": {"this_property": ["Our DFT code, r²SCAN single point, 2 runs (10 atoms): 8 s (40 k-points) and 13 s (144 k-points) on 4 vCPUs (AMD EPYC).", "Our DFT code, r²SCAN single point with band energies (10 atoms, 108 k-points, bands at 158 k-points): 12 s on 16 vCPUs (AMD EPYC).", "Our DFT code, r²SCAN single point with band energies, 4 runs (10 atoms): from 11 s (108 k-points, bands at 11 k-points) to 17 s (80 k-points, bands at 4 k-points) on 4 vCPUs (AMD EPYC), summing to 56 s.", "Our DFT code, HSE06 single point with band energies (10 atoms, 60 k-points, bands at 8 k-points): 3.5 min on 16 vCPUs (AMD EPYC).", "Our DFT code, r²SCAN DFPT Γ-point phonons, permittivity and Born charges with their ground state (10 atoms, 108 k-points, further k-points of its own for the field's response): 2.0 min on 16 vCPUs (AMD EPYC).", "Our DFT code, r²SCAN DFPT Γ-point phonons with their ground state (10 atoms, 432 k-points): 2.4 min on 16 vCPUs (AMD EPYC).", "pydefect, finite-size charge corrections, 13 runs: 2 to 4 s each on 4 vCPUs, summing to 37 s.", "Our DFT code, HSE06 single point of the perfect supercell for the step to the valence-band top (50 atoms, 1 k-point): 9 s on 16 vCPUs (Intel Xeon).", "Our DFT code, HSE06 single point with band edges for the step to the valence-band top (10 atoms, 84 k-points): 10 s on 16 vCPUs (Intel Xeon).", "Its runs, timed or not, include those on the perfect crystal, and the semilocal search for the defect's structures."]}}